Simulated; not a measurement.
{"material": "amorphous SiO₂/largely crystalline HfO₂ with an oxide layer of 50% Al and 50% Hg", "family": "dipole layers between amorphous silica and largely crystalline hafnia", "design": {"dopant": "Hg", "codopant": "Al", "share": 50}, "added_cations_1e14_per_cm2": {"Al": 3.63, "Hg": 3.63}, "method": "Learned potentials made this structure. NEP89 quenched the two films, and PET-MAD relaxed them, and then, with every mass set to 25 u, melted the middle of the stack at 5000 K, held it at 3200 K for 4.5 ps, cooled it to 1400 K in 9 ps and then to 100 K, and relaxed it. r²SCAN at 500 eV (PAW, Γ point, dipole correction) then relaxed it for up to 12 steps, towards 0.12 eV/Å. Atoms tagged 0 stayed where the potentials put them, and those tagged 2 moved as one body. The undoped stacks' and crystalline oxides' values were calculated beforehand in the DFT code, with the same PAW files. A threshold shift is the vacuum step of a blank, which is the same stack with a layer of HfO₂, less this stack's.", "check_against_measurements": "This method missed its check: for six elements, differences between mean shifts were 0.32 V off, where 0.25 was allowed and predicting no change gives 0.44. That supports a large change's direction, and not its size. The other quantities are unchecked. Measured with Al alone, in other stacks: +40 mV for each 10¹⁴/cm² (Suarez-Segovia et al., IEEE Electron Device Letters), and +0.12 V for 0.56 nm of its oxide (Zheng et al., IEEE Transactions on Electron Devices, 2022). No measured shift was compared for Hg.", "limits": "There is no silicon channel, gate metal or fixed charge, and the layer was put at the interface by hand. The potentials have no explicit long-range electrostatics. PET-MAD's energies favour large dipoles more than r²SCAN's do, so it probably exaggerates differences between layers. The slab's free faces can set its gap. The melt's height is fixed by an assumed volume for each oxide, which the added thickness mostly repeats.", "note": "This is one small glass. Its step scatters from glass to glass by 0.6 to 1.2 V, depending on the layer, so only the mean of many is a prediction. A state's shares are as the DFT code divides it among the atoms, and another division would give other shares.", "zero_of_the_shifts": "The blank only adds HfO₂ to HfO₂, which should shift nothing, yet its vacuum step lies 0.26 ± 0.05 V from that of the stack with no layer, for an unknown cause. So the zero of these shifts is unsure by about that much, and those from the blank were mostly more negative than the measured ones.", "threshold_shift_of_all_cells_V": {"mean": -0.323, "standard_error": 0.075, "cells": 103, "mean_from_the_stack_with_no_layer": -0.052}, "r2SCAN": {"vacuum_step_hafnia_less_silica_eV": -1.03, "slab_gap_eV": 2.811, "highest_filled_state_shares": {"O": 0.95, "Si": 0.01, "Hf": 0.04, "Hg": 0.0, "Al": 0.0}, "lowest_empty_state_shares": {"O": 0.42, "Si": 0.02, "Hf": 0.02, "Hg": 0.53, "Al": 0.01}, "threshold_shift_V": -0.559, "largest_force_left_eV_per_angstrom": 0.491, "dopants": {"Al": {"effective_coordination_number": 4.15, "oxygen_bond_angstrom": 1.796, "share_of_its_oxygens_on_Si": 0.13, "share_of_its_oxygens_on_Hf": 0.8}, "Hg": {"effective_coordination_number": 1.94, "oxygen_bond_angstrom": 2.157, "share_of_its_oxygens_on_Si": 0.29, "share_of_its_oxygens_on_Hf": 0.57}}, "Si_O_Si_bridges": 43, "oxygens_on_one_Si": 10, "O_O_bonds": 1}, "structure_from_the_learned_potentials": {"cell_angstrom": [10.5, 10.5, 29.0], "elements": "O Si O O Si O O O O O O O Si Si O O Si Si O O Si O O O O O O Si Si O Si Si O Si Si Si O Si O O O Si Si O O O O O Si Si O O Si Si O O O O O O Si O O O O Si O O O O Si O O O O Hf O O Hf O O O O O O O Hf O O O O O O Hf O O O O Hf O O O Hf Hf O O Hf Hf O O O O O O O O Hf O Hf O Hf Hf O Hf O Hf O Hf O Hf Hf O Hf O O Hf O Hf Hf O O Hf O Hf O O O O Hg O Hg O Al O O Al O Hg Al Hg Al O", "tags": "111010100010011100000100100111111011000101011111000100100001010010110010122222112211112221212122112212111122211111121222122221212111212122211211111111111111111111", "positions_angstrom": [[4.334, 3.443, 10.483], [0.77, 7.644, 13.115], [10.082, 4.401, 10.021], [10.174, 3.996, 5.346], [4.55, 2.017, 11.213], [6.128, 1.006, 5.824], [5.697, 1.345, 10.336], [4.032, 7.667, 8.447], [0.287, 7.834, 7.662], [8.171, 8.088, 8.011], [3.388, 0.826, 11.026], [9.475, 1.37, 5.737], [5.433, 10.312, 6.718], [3.158, 4.213, 9.679], [9.601, 8.487, 10.005], [9.196, 10.32, 11.736], [9.619, 8.668, 8.411], [2.504, 10.096, 6.979], [2.319, 4.42, 5.724], [2.261, 8.677, 6.177], [0.765, 8.012, 6.117], [6.725, 6.9, 10.014], [1.303, 0.606, 6.606], [10.314, 9.224, 5.506], [7.269, 8.618, 11.688], [5.412, 8.695, 6.4], [7.575, 3.194, 5.648], [1.841, 0.244, 15.961], [2.398, 10.354, 13.253], [3.113, 5.698, 10.3], [5.929, 7.963, 10.946], [8.801, 1.305, 11.17], [1.848, 3.389, 10.174], [4.936, 7.294, 7.143], [3.164, 6.923, 11.341], [0.483, 3.546, 11.072], [6.409, 2.52, 7.95], [6.594, 1.3, 9.011], [6.242, 6.45, 7.59], [7.787, 1.902, 12.301], [8.523, 5.543, 8.57], [8.932, 8.757, 11.461], [10.264, 0.127, 6.39], [8.091, 1.226, 9.682], [1.06, 1.321, 16.878], [1.332, 9.147, 13.092], [4.754, 7.15, 11.797], [2.345, 0.988, 12.028], [9.132, 2.937, 6.054], [0.816, 5.0, 5.978], [6.099, 10.469, 8.201], [2.652, 8.272, 10.598], [6.217, 2.586, 6.325], [9.75, 4.507, 8.443], [1.984, 6.71, 12.431], [9.269, 3.171, 7.658], [0.504, 5.069, 7.576], [4.152, 6.164, 6.266], [0.719, 6.55, 5.414], [5.047, 9.128, 10.196], [3.755, 4.588, 6.497], [3.938, 7.316, 15.518], [2.544, 9.824, 8.572], [3.454, 4.271, 8.061], [9.781, 7.774, 12.422], [7.463, 6.754, 8.583], [4.928, 2.185, 12.782], [0.682, 4.164, 12.565], [3.888, 0.28, 6.577], [4.923, 3.544, 5.998], [3.583, 8.874, 9.437], [9.679, 10.195, 7.853], [8.796, 0.782, 19.746], [2.69, 2.454, 21.634], [10.464, 2.445, 21.829], [4.094, 7.695, 22.124], [2.722, 0.697, 23.585], [7.974, 0.697, 23.586], [0.142, 4.436, 17.555], [1.878, 5.942, 17.219], [10.458, 5.942, 21.833], [7.968, 4.196, 23.6], [3.899, 4.183, 19.956], [0.106, 9.33, 18.565], [4.683, 4.38, 16.328], [9.389, 2.748, 17.93], [9.341, 4.192, 22.125], [2.718, 4.194, 23.595], [0.283, 0.69, 23.644], [1.015, 0.949, 19.484], [2.682, 5.94, 21.637], [0.188, 4.211, 15.5], [7.931, 5.94, 21.639], [8.248, 6.055, 19.44], [7.941, 2.456, 21.639], [10.465, 9.44, 21.826], [3.533, 0.541, 19.9], [8.261, 9.748, 17.591], [1.432, 2.445, 23.217], [7.971, 7.693, 23.59], [0.532, 6.714, 14.413], [5.53, 7.7, 23.654], [9.942, 0.619, 17.894], [4.611, 9.11, 15.449], [6.754, 7.454, 19.075], [1.781, 0.814, 14.429], [4.094, 4.196, 22.124], [6.683, 2.448, 23.221], [5.211, 9.445, 21.833], [3.967, 7.64, 20.032], [6.955, 4.596, 18.775], [9.167, 4.281, 20.054], [9.064, 7.764, 20.094], [2.612, 8.822, 18.024], [3.835, 9.772, 13.66], [0.28, 7.693, 23.649], [5.083, 3.966, 18.196], [5.534, 0.696, 23.647], [9.346, 7.691, 22.122], [5.527, 4.196, 23.653], [1.897, 9.535, 19.692], [4.1, 0.698, 22.121], [2.719, 7.693, 23.592], [6.678, 5.945, 23.225], [5.215, 2.449, 21.832], [4.933, 0.578, 18.088], [5.207, 5.948, 21.838], [7.75, 9.31, 19.492], [2.688, 9.444, 21.636], [2.695, 5.986, 19.453], [0.978, 7.872, 17.414], [4.304, 6.105, 18.086], [1.431, 9.44, 23.217], [3.714, 2.356, 18.02], [7.94, 9.443, 21.637], [2.454, 2.356, 19.537], [0.277, 4.192, 23.651], [9.351, 0.692, 22.119], [6.681, 9.445, 23.219], [9.655, 6.088, 17.886], [6.069, 0.909, 16.518], [1.427, 5.94, 23.221], [6.63, 9.453, 14.854], [7.959, 2.721, 19.458], [1.304, 7.374, 19.555], [6.141, 2.245, 18.802], [10.187, 2.129, 11.159], [6.065, 10.198, 19.488], [7.515, 4.314, 13.795], [2.7, 4.902, 14.715], [9.556, 2.505, 15.054], [8.962, 0.727, 15.826], [3.518, 5.744, 16.182], [5.194, 8.975, 17.416], [1.444, 4.118, 19.052], [1.036, 5.033, 14.099], [1.036, 9.312, 16.01], [3.91, 3.492, 13.924], [7.424, 10.406, 16.183], [6.876, 0.42, 13.38], [5.059, 7.683, 18.61], [3.428, 0.094, 16.33]]}, "structure_after_r2SCAN": {"cell_angstrom": [10.5, 10.5, 29.0], "elements": "O Si O O Si O O O O O O O Si Si O O Si Si O O Si O O O O O O Si Si O Si Si O Si Si Si O Si O O O Si Si O O O O O Si Si O O Si Si O O O O O O Si O O O O Si O O O O Si O O O O Hf O O Hf O O O O O O O Hf O O O O O O Hf O O O O Hf O O O Hf Hf O O Hf Hf O O O O O O O O Hf O Hf O Hf Hf O Hf O Hf O Hf O Hf Hf O Hf O O Hf O Hf Hf O O Hf O Hf O O O O Hg O Hg O Al O O Al O Hg Al Hg Al O", "tags": "111010100010011100000100100111111011000101011111000100100001010010110010122222112211112221212122112212111122211111121222122221212111212122211211111111111111111111", "positions_angstrom": [[4.348, 3.449, 10.412], [0.745, 7.695, 13.092], [10.074, 4.408, 10.008], [10.174, 3.996, 5.346], [4.486, 2.003, 11.103], [6.128, 1.006, 5.824], [5.714, 1.335, 10.346], [4.032, 7.667, 8.447], [0.287, 7.834, 7.662], [8.171, 8.088, 8.011], [3.352, 0.826, 10.775], [9.475, 1.37, 5.737], [5.433, 10.312, 6.718], [3.147, 4.235, 9.667], [9.617, 8.485, 10.005], [9.174, 10.331, 11.716], [9.619, 8.668, 8.411], [2.504, 10.096, 6.979], [2.319, 4.42, 5.724], [2.261, 8.677, 6.177], [0.765, 8.012, 6.117], [6.71, 6.88, 10.008], [1.303, 0.606, 6.606], [10.314, 9.224, 5.506], [7.266, 8.617, 11.638], [5.412, 8.695, 6.4], [7.575, 3.194, 5.648], [1.671, 0.353, 15.656], [2.332, 10.422, 13.003], [3.098, 5.701, 10.324], [5.918, 7.95, 10.931], [8.796, 1.316, 11.146], [1.848, 3.409, 10.183], [4.936, 7.294, 7.143], [3.142, 6.938, 11.351], [0.463, 3.552, 11.052], [6.409, 2.52, 7.95], [6.594, 1.3, 9.011], [6.242, 6.45, 7.59], [7.768, 1.949, 12.245], [8.523, 5.543, 8.57], [8.925, 8.766, 11.448], [10.264, 0.127, 6.39], [8.094, 1.216, 9.66], [0.943, 1.418, 16.628], [1.272, 9.2, 12.966], [4.741, 7.149, 11.792], [2.222, 0.936, 11.68], [9.132, 2.937, 6.054], [0.816, 5.0, 5.978], [6.099, 10.469, 8.201], [2.647, 8.278, 10.588], [6.217, 2.586, 6.325], [9.75, 4.507, 8.443], [1.947, 6.751, 12.433], [9.269, 3.171, 7.658], [0.504, 5.069, 7.576], [4.152, 6.164, 6.266], [0.719, 6.55, 5.414], [5.045, 9.124, 10.191], [3.755, 4.588, 6.497], [3.884, 7.338, 15.164], [2.544, 9.824, 8.572], [3.454, 4.271, 8.061], [9.74, 7.768, 12.43], [7.463, 6.754, 8.583], [4.732, 2.118, 12.696], [0.593, 4.229, 12.512], [3.888, 0.28, 6.577], [4.923, 3.544, 5.998], [3.58, 8.879, 9.434], [9.679, 10.195, 7.853], [8.616, 0.716, 19.34], [2.455, 2.406, 21.22], [10.229, 2.398, 21.414], [3.859, 7.647, 21.71], [2.487, 0.649, 23.171], [7.739, 0.65, 23.171], [-0.16, 4.338, 17.291], [1.7, 5.944, 16.916], [10.223, 5.894, 21.419], [7.733, 4.148, 23.185], [3.7, 4.165, 19.569], [-0.09, 9.231, 18.131], [4.674, 4.475, 15.948], [9.142, 2.662, 17.574], [9.106, 4.144, 21.71], [2.483, 4.146, 23.18], [0.048, 0.643, 23.229], [0.807, 0.822, 19.136], [2.446, 5.892, 21.223], [-0.071, 4.156, 15.316], [7.696, 5.892, 21.224], [8.011, 6.031, 19.055], [7.706, 2.408, 21.224], [10.23, 9.392, 21.411], [3.345, 0.488, 19.45], [8.072, 9.655, 17.193], [1.197, 2.397, 22.802], [7.736, 7.645, 23.175], [0.522, 6.82, 14.458], [5.294, 7.652, 23.24], [9.766, 0.561, 17.456], [4.54, 9.17, 15.152], [6.505, 7.426, 18.718], [1.745, 0.952, 14.13], [3.859, 4.148, 21.709], [6.448, 2.4, 22.807], [4.976, 9.397, 21.418], [3.694, 7.64, 19.628], [6.684, 4.538, 18.557], [8.984, 4.238, 19.61], [8.835, 7.724, 19.689], [2.361, 8.633, 17.552], [3.788, 9.856, 13.36], [0.044, 7.646, 23.235], [4.874, 3.93, 17.892], [5.299, 0.648, 23.232], [9.111, 7.643, 21.707], [5.292, 4.148, 23.238], [1.681, 9.368, 19.257], [3.865, 0.65, 21.706], [2.484, 7.645, 23.177], [6.443, 5.898, 22.81], [4.98, 2.401, 21.417], [4.756, 0.567, 17.725], [4.972, 5.9, 21.424], [7.535, 9.277, 19.093], [2.453, 9.396, 21.222], [2.403, 5.951, 19.039], [0.716, 7.846, 16.871], [4.095, 6.063, 17.71], [1.196, 9.393, 22.802], [3.542, 2.361, 17.627], [7.705, 9.396, 21.222], [2.197, 2.245, 19.111], [0.042, 4.144, 23.236], [9.116, 0.645, 21.704], [6.446, 9.397, 22.804], [9.364, 6.028, 17.485], [5.789, 0.656, 15.981], [1.192, 5.892, 22.806], [6.556, 9.287, 14.488], [7.759, 2.649, 19.068], [1.046, 7.326, 19.254], [6.025, 2.217, 18.162], [10.183, 2.13, 11.134], [5.921, 10.299, 19.142], [6.582, 4.268, 14.872], [2.52, 4.852, 14.59], [8.718, 2.749, 14.534], [8.778, 0.799, 15.509], [3.382, 5.828, 15.906], [4.965, 8.96, 17.144], [1.244, 4.059, 18.71], [0.836, 5.032, 14.083], [0.744, 9.492, 15.659], [3.585, 3.398, 13.727], [7.317, 10.336, 15.775], [6.674, 0.403, 13.124], [4.815, 7.633, 18.258], [3.222, 0.065, 16.06]]}, "run_times": ["melt and quench of 2 cells with the learned potential PET-MAD, 64 runs (162 atoms): 2,296 to 6,358 s each on 4 vCPUs (AMD EPYC, Intel Xeon).", "r²SCAN relaxation, 126 runs (162 atoms): 115 to 1,462 s each on 16 vCPUs (AMD EPYC, Intel Xeon).", "HSE06 single point, 4 runs (162 atoms): 617 to 666 s each on 16 vCPUs (AMD EPYC)."]}